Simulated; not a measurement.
{"formula": "Ba4IrAuBr2", "space_group": "P2/m", "property": "electric field gradients and quadrupole couplings", "method": {"name": "r²SCAN+rVV10", "program": "dft", "known_error": "These runs use's own PAW data, which differ from the ground state's."}, "notes": ["The gradients are for atoms at rest. Vzz is the tensor's principal value of largest size. A coupling is the size of eQVzz/h, for the isotope's tabulated quadrupole moment Q (Stone, IAEA, INDC(NDS)-0833, 2021). A site's number counts its element's sites in the structure's order.", "Spin–orbit coupling is left out, which can move the gradients at and beside Ir and Au. In our tests it moved some heavy elements' by next to nothing, and Bi's in Bi₂Se₃ by over half."], "caution": "Some of these results are doubtful; see the notes after them.", "structure": {"cell": {"a": 7.807, "b": 4.498, "c": 8.532, "beta": 107.2}, "sites": [["Ba", "2m", 0.241, 0, 0.7805], ["Ba", "2n", 0.2239, 0.5, 0.2128], ["Ir", "1a", 0, 0, 0], ["Au", "1e", 0.5, 0.5, 0], ["Br", "1f", 0, 0.5, 0.5], ["Br", "1g", 0.5, 0, 0.5]], "relaxed_in": "r²SCAN+rVV10", "starting_structure": "a calculated one from the Alexandria database"}, "values": {"sites": {"Ba1": {"Vzz_1e21_V_per_m2": -4.25, "asymmetry": 0.63, "isotope": "137Ba", "quadrupole_coupling_size_MHz": 24.2, "highest_NQR_line_MHz": 12.9}, "Ba2": {"Vzz_1e21_V_per_m2": 2.61, "asymmetry": 0.93, "isotope": "137Ba", "quadrupole_coupling_size_MHz": 14.9, "highest_NQR_line_MHz": 8.46}, "Ir": {"Vzz_1e21_V_per_m2": -6.04, "asymmetry": 0.41, "isotope": "191Ir", "quadrupole_coupling_size_MHz": 119, "highest_NQR_line_MHz": 61.3}, "Au": {"Vzz_1e21_V_per_m2": 13.0, "asymmetry": 0.99, "isotope": "197Au", "quadrupole_coupling_size_MHz": 173, "highest_NQR_line_MHz": 99.5}, "Br1": {"Vzz_1e21_V_per_m2": -1.6, "asymmetry": 0.42, "isotope": "79Br", "quadrupole_coupling_size_MHz": 11.9, "highest_NQR_line_MHz": 6.14}, "Br2": {"Vzz_1e21_V_per_m2": 1.17, "asymmetry": 0.47, "isotope": "79Br", "quadrupole_coupling_size_MHz": 8.73, "highest_NQR_line_MHz": 4.52}}}, "ground_state": {"method": "r²SCAN+rVV10", "program": "dft", "energy_above_hull_meV_per_atom": 28, "magnetic_order": "none"}, "notes_on_the_results": {"notes": ["By Löwdin's projections in the DFT code, Au's d orbitals hold 9.70 electrons, and dxy + dx²−y² − (dxz + dyz)/2 − dz² is 0.00, with z along the axis of Vzz. These counts move charge from anions to cations, so they compare only between sites with like neighbours, and to about 0.03 electron. A positive imbalance makes Vzz more positive, but uneven p orbitals, which aren't counted, often outweigh it.", "The gradient at Au is less sure than the known error says. Those of linear gold(I) were 11 to 38% too small, and those of square-planar gold(III) up to 1.9 mm/s off, most of all where the measured one is near zero.", "The gradient at Ir is less sure than the known error says.", "At Ba1, Ba2, Ir, Br1 and Br2, a coarser mesh of k-points may change the gradient by up to a quarter, or by 0.04 × 10²¹ V/m² where it is small.", "Where the asymmetry is near 1, Vzz's sign and axis say little."]}, "run_times": {"this_property": ["r²SCAN+rVV10 single point with electric field gradients (8 atoms, 1,430 k-points): 46 s on 16 vCPUs (Intel Xeon).", "r²SCAN+rVV10 single point with electric field gradients on a coarser k-mesh as a check (8 atoms, 672 k-points): 78 s on 4 vCPUs (Intel Xeon).", "r²SCAN+rVV10 single point (8 atoms, 320 k-points): 22 s on 16 vCPUs (Intel Xeon).", "Together these used 23 vCPU-minutes."]}}